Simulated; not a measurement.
{"formula": "La2Ni3AgSn4", "space_group": "P-4m2", "property": "Bader charges", "method": {"name": "r²SCAN, with Bader's analysis of the density", "program": "our DFT code", "known_error": "In our tests on over 100 crystals, our DFT code's and VASP's mean charges of an element differed by 0.01 e in the median, and by about 0.3 e at most, in perchlorates, where our DFT code's match a calculation with all the electrons."}, "notes": ["Sites are numbered by element in the order of the structure's list, and are given only where an element's atoms differ by 0.05 e or more.", "A Bader charge is not an oxidation state: in a salt it's usually smaller, and in an alloy it also counts how the atoms share the space.", "Our own script averages the atoms' charges, and gives any maximum of the density on a bond between two like atoms of a non-metal or metalloid to those atoms.", "Electrons between the atoms, as in an electride, count as an atom's unless the density has a maximum there.", "The values leave out spin–orbit coupling."], "values": {"mean_charges_e": {"La": 1.53, "Ni": -0.59, "Ag": -0.54, "Sn": -0.19}, "charges_of_unlike_sites_e": {"Ni1": -0.43, "Ni2": -0.67, "Sn1": -0.09, "Sn2": -0.09, "Sn3": -0.28}, "mean_basin_volumes_Å3": {"La": 22.9, "Ni": 17.2, "Ag": 20.9, "Sn": 23.5}}, "structure": {"cell": {"a": 4.504, "c": 10.467}, "sites": [["La", "2g", 0, 0.5, 0.2492], ["Ni", "1a", 0, 0, 0], ["Ni", "2g", 0, 0.5, 0.6199], ["Ag", "1b", 0.5, 0.5, 0], ["Sn", "1c", 0.5, 0.5, 0.5], ["Sn", "1d", 0, 0, 0.5], ["Sn", "2g", 0, 0.5, 0.8604]], "relaxed_in": "r²SCAN", "starting_structure": "a calculated one from the Alexandria database"}, "ground_state": {"method": "r²SCAN", "program": "our DFT code", "energy_above_hull_meV_per_atom": 34, "magnetic_order": "none"}, "run_times": {"this_property": ["Our DFT code, r²SCAN single point with Bader charges (10 atoms, 432 k-points): 43 s on 4 vCPUs (AMD EPYC)."]}}